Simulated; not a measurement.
{"step": "acac* + HCOOH* → Hacac* + HCOO*", "abbreviations": {"Hacac": "acetylacetone (enol), C5H8O2", "acac": "acetylacetonate, C5H7O2"}, "face": "Ir(111)", "about": "Part of a network of reactions for the thermal atomic layer deposition of Ir on itself. The slab was cut from the crystal at rev-vdW-DF2's lattice (a = 3.859 Å), and is 11.1 Å thick, with its lowest 67% of atoms held. In rev-vdW-DF2's tests of this slab with Cl, CO and an adatom, a finer k-mesh than the energies' moved an energy of adsorption by up to 0.02 eV (1.0%), a wider cell (where the site was the same) by 0.05 eV (2.3%), and more held layers by 0.06 eV (2.9%), where the percentages are of those energies' mean size.", "method": "Plane-wave PAW DFT in our DFT code. rev-vdW-DF2 made the structures and vibrations, from starts that learned potentials proposed, and r²SCAN+rVV10, optB88-vdW and RPBE are single points on those structures. optB88-vdW is close kin to rev-vdW-DF2, so their agreement shows little, and RPBE has no dispersion, so it binds large fragments too weakly. A star marks what is adsorbed. Each fragment is alone in its cell on a clean face, where a film that grows is crowded and rough. Energies are electronic, with no zero-point energy unless they say so. The slab is Ir150, with its lowest 100 atoms held, in a cell of 1.61 nm² by 30 Å, with a dipole correction. Its k-mesh is 2×2 shifted for structures and 3×3 shifted for energies, which are extrapolated from a Gaussian smearing of 0.2 eV. Each energy had a search for lower electronic states. rev-vdW-DF2's also tested for a magnet, and the other methods have spin only where it found one. Wavenumbers are with the slab held still, so by the reduced mass the stretch of a bond to one of its atoms is too low, by up to about half where that atom is much the lighter. Reactants and products are each at their lowest found, and apart, from runs that aren't among those timed here. Atoms count as bonded within 1.22 times the sum of their covalent radii plus 0.1 Å, and hollows of different stacking aren't told apart.", "search": "The learned potential PET-MAD began 18 scans and 40 guesses with the bonds half made, and refined the lowest, which it also tried at 24 other places. Another learned potential climbed from 32 copies of the lowest tops. DFT tried 3 of the lowest paths, and a lower one may exist. Moves between sites and conformers are taken to be faster than the step. One calculator jumped between all these structures, which is the likely cause of any warning on its trajectory's energy.", "known_errors": ["Against 15 barriers of small molecules on Ru, Rh, Ir and NiAl, derived from measurements (three are those of functionals that match molecular beams, one of them RPBE), the mean absolute error was 0.41 eV (46% of the mean size) in rev-vdW-DF2, 0.50 (55%) in r²SCAN+rVV10, 0.35 (39%) in optB88-vdW and 0.16 (18%) in RPBE. On average rev-vdW-DF2 put the 7 from the gas 0.56 eV (77%) too low, the 5 splittings on the surface 0.29 eV (31%) too low and the 3 recombinations 0.28 eV (22%) too high. In rev-vdW-DF2, 29 differences between them of over 0.2 eV (0.87 on average) were 58% off, and 86% had the right sign. So rev-vdW-DF2 missed our pass mark (0.2 eV and 25%, with differences under 50% off and 85% right in sign). RPBE met it. Trends between faces are barely tested. No measured case had a halogen, a precursor or a large ligand, or was on Mo or a silicide.", "A random 162 steps were searched again on PET-MAD alone, about three times as hard and from another seed. In rev-vdW-DF2 its top was over 0.1 eV lower (about 14% of a typical barrier) in 24, and that much higher in 11. Only 10 of the lower ones were converged saddles that lead to the products, and those were at most 0.5 eV lower.", "As a test of the program alone, VASP made r²SCAN+rVV10 single points on the same structures for 1099 steps of smaller fragments without spin. Its barriers differed from our DFT code's by a mean 0.004 eV (0.6% of their mean size), and by at most 0.03."], "outcome": "The top is a saddle that was converged on DFT's forces, with a negative curvature along its mode. DFT relaxations from its two sides gave the structures before and after it. Those could stop at 0.05 eV/Å, so either may be a shelf and no true minimum.", "top_above_the_reactants_eV": {"rev-vdW-DF2": 0.07, "r²SCAN+rVV10": 0.07, "optB88-vdW": 0.04, "RPBE": 0.16, "range": "0.12 eV, of values near zero (0.03 eV without RPBE)"}, "reaction_energy_eV": {"rev-vdW-DF2": -0.51, "r²SCAN+rVV10": -0.66, "optB88-vdW": -0.51, "RPBE": -0.28, "range": "0.38 eV, 78% of their mean size (0.15 eV without RPBE)", "signs": "agree"}, "rates": {"about": "By transition-state theory, at kT/h over the highest in free energy of the top and the two sides, with no tunnelling, diffusion or count of equivalent paths. Where two fragments meet, a constant is per site, and is to be multiplied by both coverages. The adsorbate's atoms vibrate harmonically on a rigid slab, with imaginary modes and those under 50 cm⁻¹ raised to that, which understates the entropy of what is loosely bound.", "°C": [200, 300, 400], "forward": {"rev-vdW-DF2_zero_point_change_to_the_top_eV": -0.07, "rev-vdW-DF2_prefactor_over_the_top_at_300_°C_per_s": "1.7e+12", "log10_rate_constant_per_s": {"rev-vdW-DF2": [12.2, 12.2, 12.2], "r²SCAN+rVV10": [12.3, 12.3, 12.3], "optB88-vdW": [12.5, 12.5, 12.5], "RPBE": [11.2, 11.4, 11.5], "range": [1.3, 1.1, 1.0], "range_without_RPBE": [0.3, 0.3, 0.3]}}, "backward": {"rev-vdW-DF2_zero_point_change_to_the_top_eV": -0.12, "rev-vdW-DF2_prefactor_over_the_top_at_300_°C_per_s": "9.4e+12", "log10_rate_constant_per_s": {"rev-vdW-DF2": [8.0, 8.9, 9.5], "r²SCAN+rVV10": [6.5, 7.6, 8.5], "optB88-vdW": [8.3, 9.1, 9.7], "RPBE": [9.4, 10.1, 10.5], "range": [2.9, 2.5, 2.0], "range_without_RPBE": [1.8, 1.5, 1.2]}}}, "in_rev-vdW-DF2": {"apart": {"acac*": "O to 1 Ir (×2); C to 1 Ir (×2)", "HCOOH*": "O to 1 Ir", "Hacac*": "O to 1 Ir (×2); C to 1 Ir (×2)", "HCOO*": "O to 1 Ir (×2)"}, "along_the_path": {"before": {"eV_against_the_top_on_the_structures_mesh": 0.0, "parting_O18–H19_Å": 1.09, "forming_O6–H19_Å": 1.38, "bonded": "C to 1 Ir (×2); O to 1 Ir (×3)"}, "top": {"eV_against_the_top_on_the_structures_mesh": 0.0, "parting_O18–H19_Å": 1.17, "forming_O6–H19_Å": 1.25, "bonded": "C to 1 Ir (×2); O to 1 Ir (×3)"}, "after": {"eV_against_the_top_on_the_structures_mesh": -0.18, "parting_O18–H19_Å": 1.65, "forming_O6–H19_Å": 0.99, "bonded": "C to 1 Ir (×2); O to 1 Ir (×4)"}}, "at_the_top": {"bonds_to_the_slab_Å": {"C5–Ir(s)": [2.19], "O6–Ir(s)": [2.08], "C7–Ir(s)": [2.09], "O14–Ir(s)": [2.13], "O15–Ir(s)": [2.16]}, "own_bonds_Å": {"C1–C5": 1.52, "C5–O6": 1.42, "C5–C7": 1.54, "C7–C9": 1.5, "C9–C10": 1.5, "C9–O14": 1.25, "O15–C16": 1.26, "C16–O18": 1.27, "O6–H19": 1.25, "O18–H19": 1.17}, "bader_charge_e": -0.66, "bader_charges_e": {"C1": 0.03, "C5": 0.39, "O6": -1.02, "C7": -0.11, "C9": 0.86, "C10": 0.01, "O14": -1.05, "O15": -1.11, "C16": 1.59, "O18": -1.16}, "work_function_eV": {"clean": 5.75, "with_it": 4.68}, "d_band_centre_of_the_bonded_atoms_when_clean_eV": -2.13, "largest_move_of_a_slab_atom_Å": 0.16, "wavenumbers_cm-1": "270i 58 67 105 111 115 125 169 176 211 230 245 257 264 286 302 340 383 465 494 570 619 670 679 729 801 851 902 946 980 982 997 1023 1090 1112 1165 1213 1257 1313 1331 1347 1353 1398 1410 1415 1428 1525 1532 1636 2907 2940 2951 2967 2999 3001 3035 3061", "structure_Å": "C1 0.00 0.00 3.21; H2 0.95 0.56 3.23; H3 -0.82 0.72 3.09; H4 -0.13 -0.52 4.18; C5 0.01 -1.00 2.07; O6 -1.17 -1.79 2.04; C7 1.17 -2.03 2.07; H8 2.05 -1.60 2.57; C9 0.79 -3.32 2.74; C10 1.07 -3.45 4.21; H11 0.67 -2.58 4.75; H12 2.16 -3.45 4.36; H13 0.64 -4.38 4.60; O14 0.29 -4.31 2.17; O15 -4.47 -2.36 2.19; C16 -4.11 -1.66 3.17; H17 -4.81 -1.64 4.03; O18 -3.05 -0.98 3.31; H19 -2.18 -1.30 2.60; Ir(s) 0.08 0.04 0.15; Ir(s) -1.35 -2.27 0.02; Ir(s) 1.49 -2.28 0.02; Ir(s) 0.09 -4.64 0.08; Ir(s) -4.05 -2.28 0.07"}}, "notes": ["Whatever has over nine atoms other than H is in a wider cell than the rest. Each energy is taken against its own cell's clean slab."], "run_times": ["a search for a fragment's poses with the learned potential PET-MAD (164 atoms): 1,816 s on 16 vCPUs (AMD EPYC).", "a search for a step's saddles with the learned potential PET-MAD (169 atoms): 3,821 s on 16 vCPUs (AMD EPYC).", "rev-vdW-DF2 search for a saddle and its ends in our DFT code, with the learned potential PET-MAD choosing the steps, 2 runs (169 atoms): 1,260 to 1,635 s each on 16 vCPUs (AMD EPYC).", "rev-vdW-DF2 relaxation of a slab in our DFT code (150 atoms): 177 s on 16 vCPUs (AMD EPYC).", "a run of our DFT code that needed more memory, 2 runs (150 to 169 atoms): 260 to 369 s each on 16 vCPUs (AMD EPYC).", "rev-vdW-DF2 single point on a slab in our DFT code, with a search for lower electronic states, 2 runs (150 to 169 atoms): 962 to 1,124 s each on 32 vCPUs (AMD EPYC).", "r²SCAN+rVV10 single point on a slab in our DFT code, with a search for lower electronic states, 2 runs (150 to 169 atoms): 475 to 1,109 s each on 16 vCPUs (AMD EPYC).", "optB88-vdW single point on a slab in our DFT code, with a search for lower electronic states, 2 runs (150 to 169 atoms): 189 to 361 s each on 16 vCPUs (AMD EPYC).", "RPBE single point on a slab in our DFT code, with a search for lower electronic states, 2 runs (150 to 169 atoms): 123 to 285 s each on 16 vCPUs (AMD EPYC).", "rev-vdW-DF2 single point on a slab in our DFT code, with a search for lower electronic states (150 atoms): 111 s on 16 vCPUs (AMD EPYC).", "searches for saddles and their ends with a learned potential, and not DFT (169 atoms): 39 s on one shared H100.", "rev-vdW-DF2 force constants of an adsorbate by finite differences in our DFT code, 4 runs (169 atoms): 1,996 to 2,219 s each on 16 vCPUs (AMD EPYC)."]}